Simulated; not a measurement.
{"formula": "TiO2", "space_group": "P4_2/mnm", "property": "an insulator's onset of absorption, refractive index and limiting solar efficiency", "method": {"name": "an absorption spectrum, starting from the crystal as relaxed in r²SCAN", "program": "dft", "settings": {"gap": "G0W0", "wavelength": 589, "thickness": 500}, "run_in": "r²SCAN", "by_quantity": ["optical gap: r²SCAN with independent particles and G₀W₀'s gap, where absorption reaches 1 per μm", "band gap: G₀W₀ from r²SCAN", "birefringence: r²SCAN with independent particles and G₀W₀'s gap, at 589 nm; in size", "birefringence: r²SCAN with independent particles and G₀W₀'s gap, at long wavelengths; in size", "electronic permittivity: r²SCAN with independent particles and G₀W₀'s gap; a mean over directions", "refractive index: r²SCAN with independent particles and G₀W₀'s gap, at 589 nm; a mean over directions", "refractive index: r²SCAN with independent particles and G₀W₀'s gap, at long wavelengths; a mean over directions"], "in_general": "Direct transitions are summed as independent particles, usually on r²SCAN's bands, and all are moved by one shift, to the chosen method's least direct gap. Excitons, local fields, phonons and spin–orbit coupling are left out. G₀W₀'s gap includes the DFT code's correction for its incomplete basis. Abbe numbers are typically a quarter too high, and absorption near the edge is often only half the measured. The DFT code gives the shifted dielectric function and the gap's transitions, from few k-points, since it interpolates by k·p theory. Our own scripts work out the absorption, indices, Kane energy and a film's limiting efficiency under NREL's ASTM G173 spectrum.", "caveats": ["A shift to G₀W₀'s gap, with no excitons to draw the absorption back down, tends to make the index and its dispersion too low, most where the gap is wide."]}, "notes": ["A shift to G₀W₀'s gap, with no excitons to draw the absorption back down, tends to make the index and its dispersion too low, most where the gap is wide. Our tests of the index and the Abbe number were with HSE06's gap."], "caution": "Some of these results are doubtful; see the notes after them.", "structure": {"cell": {"a": 4.597, "c": 2.953}, "sites": [["Ti", "2a", 0, 0, 0], ["O", "4f", 0.3046, 0.3046, 0]], "relaxed_in": "r²SCAN", "starting_structure": "a measured one from the Crystallography Open Database"}, "values": {"photon_energy_at_which_absorption_reaches_1_per_μm_in_eV": "3.71 (0.51 eV above the gap)", "height_of_the_onset_of_absorption_above_the_band_gap_in_eV": 0.51, "Kane_energy_of_the_transition_across_the_least_direct_gap_in_eV": 0.0, "spread_of_the_onset_of_absorption_between_polarisations_in_eV": 0.05, "absorption_coefficient_at_589_nm_in_per_μm": 0, "limiting_solar_efficiency_of_a_film_500_nm_thick_in_%": 0.8, "refractive_index_at_589_nm": 2.61, "refractive_index_at_589_nm_if_that_lies_below_the_direct_gap": 2.61, "long-wave_refractive_index_by_independent_particles": 2.47, "electronic_permittivity_by_independent_particles": 6.12, "birefringence_at_589_nm": 0.207, "birefringence_at_589_nm_if_that_lies_below_the_direct_gap": 0.207, "long-wave_birefringence_by_independent_particles": 0.189, "Abbe_number": 14.3, "band_gap_by_G₀W₀_to_which_the_spectrum_is_moved_in_eV": 3.2}, "notes_on_the_results": {"notes": ["Optical spectrum by independent particles, in the DFT code with r²SCAN, without excitons, local fields, phonons or spin–orbit coupling. Every transition is moved up by 0.98 eV, which makes the least direct gap the same as in G₀W₀ from r²SCAN, 3.20 eV. That is also its band gap.", "The transition across r²SCAN's least direct gap, at Γ, is forbidden or nearly so: its Kane energy 2|p|²/m is under 0.01 eV. The first one at that point whose mean Kane energy is 1 eV or more lies 0.77 eV higher.", "Averaged over polarisations, absorption reaches 1 per μm (10⁴ cm⁻¹) at 3.71 eV, which is 0.51 eV above the band gap of 3.20 eV, and 10 per μm at 4.00 eV. At 589 nm (2.10 eV) there is none. Direct absorption that is under 1 per μm, but can still matter in a thick piece, begins at the least direct gap of 3.20 eV.", "The polarisations' onsets lie close together: their spread, from where one reaches 1 per μm to where all do, is 0.05 eV.", "Up to 10 eV, the mean ε₂ has peaks of 10 at 4.4 eV, 10 at 4.8 eV, 8.8 at 5.9 eV and 9.9 at 8.9 eV.", "With the ions held, the mean permittivity is 6.12 in the static limit, for a long-wave index of 2.47 and a birefringence of 0.189. At 589 nm the mean refractive index is 2.61 (2.54 across c and 2.74 along c), with a birefringence of 0.207. The mean index rises by 0.1122 from 656 to 486 nm, for an Abbe number of 14.3.", "So wide a gap takes little sunlight: a film 500 nm thick would have a limiting efficiency of 0.8%.", "The compact d levels of Ti converge very slowly with the basis in GW, so where they form a band edge, the gap rests on the DFT code's correction for that basis, and may be off by a few tenths of an eV. But its accuracy isn't established for Ti, where the error may be larger."], "on_the_method": {"caveats": ["The compact d levels of Ti converge very slowly with the basis in GW, so where they form a band edge, the gap rests on the DFT code's correction for that basis, and may be off by a few tenths of an eV. But its accuracy isn't established for Ti, where the error may be larger."]}}, "run_times": {"this_calculation": ["G₀W₀@r²SCAN quasiparticle energies with their ground state, 2 runs (6 atoms, 166 bands, 100 eV screening cutoff): 50 s (64 k-points) and 2.2 min (126 k-points) on 4 vCPUs (AMD EPYC).", "G₀W₀@r²SCAN quasiparticle energies without the basis correction, with their ground state (6 atoms, 126 k-points, 166 bands, 100 eV screening cutoff): 24 s on 4 vCPUs (Intel Xeon).", "G₀W₀@r²SCAN quasiparticle energies with the basis correction, with their ground state (6 atoms, 126 k-points, 139 bands, 100 eV screening cutoff): 25 s on 4 vCPUs (Intel Xeon).", "r²SCAN single point with band energies (6 atoms, 144 k-points, bands at 30 k-points): 3 s on 4 vCPUs (Intel Xeon).", "r²SCAN single point with independent-particle optics (6 atoms, 250 k-points, 26 empty bands, k·p interpolation between the k-points): 67 s on 4 vCPUs (Intel Xeon).", "r²SCAN single point with independent-particle optics (6 atoms, 250 k-points, 1 k-point for the optics, 19 empty bands): 4 s on 4 vCPUs (Intel Xeon).", "Together these used 20 vCPU-minutes."]}}